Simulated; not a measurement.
{"formula": "MgTiO3", "space_group": "R-3", "property": "band gap", "method": {"name": "HSE06, without phonons or spin–orbit coupling, but for the values that name the coupling", "program": "dft", "known_error": "In our tests on 35 oxides of early transition metals to which it gave over 4 eV, HSE06's gap was always wider than the measured one, mostly an edge of absorption, by 1.0 eV on average."}, "notes": ["HSE06's band edges were sought on its k-mesh, at points where the ground state's bands lie at or near their edges, and where its own levels pointed to a narrower gap. So a place that symmetry doesn't fix is usually taken from those bands, and is only rough.", "Coordinates of k are in the reciprocal axes of the conventional cell."], "structure": {"cell": {"a": 5.054, "c": 13.879}, "sites": [["Mg", "6c", 0, 0, 0.1454], ["Ti", "6c", 0, 0, 0.356], ["O", "18f", 0.0177, 0.3717, 0.92]], "relaxed_in": "r²SCAN", "starting_structure": "a measured one from the Crystallography Open Database"}, "values": {"band_gap_eV": 5.31, "gap_type": "indirect, but nearly direct", "valence_top_at": "Γ", "conduction_bottom_at": "near k = (0.17, 0.33, 0.46)", "least_direct_gap_eV": 5.33, "least_direct_gap_at": "near k = (0.02, 0.43, 0.33)", "band_gap_with_spin_orbit_eV": 5.31}, "measured": ["The measured optical gap is about 4.4 eV, at an unstated temperature, by optical absorption, on a film, taken here to be of the form with space group R-3 (Negishi et al., AIP Advances, 2021).", "A measured optical gap includes the effect of vibrations, which usually narrow it, by as much as 1 eV in the widest gaps. The exciton's binding lowers it too, and only some calculations include that. It can lie above a calculated one where the gap is indirect or forbidden, or where it is read from a Tauc plot, which depends on the kind of transition that is assumed.", "Measured: band gap 3.7 eV (geikielite).", "Measured: band gap 3.7 eV (298 K)."], "ground_state": {"method": "r²SCAN", "program": "dft", "energy_above_hull_meV_per_atom": 0, "band_gap_eV": 4.06, "magnetic_order": "none"}, "notes_on_the_results": {"notes": ["Spin–orbit coupling doesn't change the gap in r²SCAN on this structure, and so is taken not to change HSE06's."]}, "run_times": {"this_property": ["HSE06 single point with band energies (10 atoms, 4×4×4 k-mesh, bands at 4 k-points): 13 s on 16 vCPUs (Intel Xeon).", "r²SCAN+SOC single point with band energies (10 atoms, 98 k-points, with a search for the band edges): 1.8 min on 16 vCPUs (Intel Xeon).", "Together these used 32 vCPU-minutes.", "Of these, the runs added for a study of the band edges with spin–orbit coupling used 29 vCPU-minutes."]}}